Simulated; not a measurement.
{"formula": "Sc2RhPt", "space_group": "P4/mmm", "property": "optical response and colour of a metal", "method": {"name": "r²SCAN", "program": "dft", "known_error": "In our tests on 21 metals, its reflectance near 633 nm missed the measured one by 4 percentage points in the median, but by 19 to 28 in copper, TiN and AuAl₂, and in an earlier test by 38 in VN."}, "notes": ["The spectrum is that of independent particles, without local fields or spin–orbit coupling. The free electrons' damping isn't calculated, but taken as 0.1 eV. The transitions between bands are smeared by 0.1 eV, and their lifetimes, which would smooth peaks and dips, are left out.", "A reflectance is a flat surface's at normal incidence, and the colour is that of its mirror reflection in daylight. They and ε are means over polarisations. The film is free-standing and has that mean ε, and the sunlight is AM1.5G. The sphere is far smaller than the wavelength, and a value for a range is a mean over photon energy. The dip is the lowest clear local minimum from 390 to 750 nm, and its place is only rough.", "The lowest plasmon is taken as the first energy at which ε₁ rises through zero with an ε₂ under 2, or under 5 if that zero is sharp. The strongest peak of energy loss can lie far higher. Over 8 eV ε₁ often grazes zero, so the plasmon can be many eV wide, and another zero could have counted. Its energy hasn't been tested against measurement."], "caution": "The crystal's structure or ground state is in some doubt; see the notes after the results.", "values": {"unscreened_plasma_energy_of_free_electrons_eV": 5.98, "least_unscreened_plasma_energy_over_polarisations_eV": 5.48, "polarisation_of_plasmon_and_onset": "along c", "lowest_plasmon_eV": 11.58, "interband_onset_eV": null, "reflectance_percent": {"450 nm": 25, "550 nm": 49, "633 nm": 64, "650 nm": 64}, "permittivity_at_633_nm": {"ε1": -7.7, "ε2": 9.0}, "dip_in_reflectance": {"wavelength_nm": 420, "reflectance_percent": 24}, "interband_ε2": {"0.5 eV": 62, "0.75 eV": 43, "1 eV": 24, "1.25 eV": 13, "1.5 eV": 11, "2 eV": 7.9, "3 eV": 4.9, "5 eV": 14}, "plasmonic_quality_−ε1/ε2_at_633_nm": 0.85, "colour_CIELAB": {"L*": 75, "a*": 8, "b*": 30, "C*": 31}, "sunlight_absorbed_by_an_opaque_piece_percent": 37, "daylight_through_a_10_nm_film_percent": 52, "width_of_hyperbolic_range_eV": 0.0, "absorption_of_a_small_sphere_in_water_um2_per_um3": {"400 to 700 nm": 27, "700 to 1350 nm": 5.5}, "mean_interband_ε2_from_800_to_2500_nm": 28}, "structure": {"cell": {"a": 3.234, "c": 6.556}, "sites": [["Sc", "2g", 0, 0, 0.2464], ["Rh", "1c", 0.5, 0.5, 0], ["Pt", "1d", 0.5, 0.5, 0.5]], "relaxed_in": "r²SCAN", "starting_structure": "a calculated one from the Alexandria database"}, "ground_state": {"method": "r²SCAN", "program": "dft", "energy_above_hull_meV_per_atom": 15, "magnetic_order": "none"}, "notes_on_the_results": {"notes": ["The free electrons' plasma energy is 5.98 eV (5.5 across c and 6.9 along c). The plasmon is given for light polarised along c, where the crystal conducts best. That polarisation's ε₁ first rises through zero at 2.46 eV, but with an ε₂ of 3.7 that is too damped to count as a plasmon. With such a loss a zero counts only if its width is under a fifth of its energy, and this one's width is 0.57 eV. The lowest zero that is sharp, or has little loss, is the plasmon at 11.58 eV.", "Up to 8 eV, the mean ε₂ of the transitions between bands has a local peak of 18 at 4.4 eV. For light polarised along c, the ε₂ of the transitions between bands is already over 1 at 0.3 eV, the lowest energy that is looked at, so no onset is given. A clear window, in which it stays under 1 just above the plasmon, is looked for only where the plasmon lies under 5 eV.", "At 633 nm, depending on the polarisation, it reflects 63% across c and 66% along c, a contrast of 4 points by the unrounded values.", "Between 0.5 and 5 eV, a small sphere of it in water absorbs with its most prominent peak at 2.28 eV, where its cross-section for each volume is 44 μm² per μm³ and ε is −2.5 + 4.1i for the polarisation that absorbs most. The sphere's plasmon needs ε₁ near −3.5 and a small ε₂.", "From 4.52 eV to 4.70 eV, ε₁ is negative for one polarisation and positive for another. But to count as hyperbolic it has to be larger in size than ε₂ in both, and no such range is 0.05 eV wide. Within that stretch it comes nearest at 4.57 eV, where ε is 1.1 + 16i across c and −1.4 + 20i along c.", "The remaining notes are on the crystal's structure and ground state.", "Learned potentials relaxed some other structures of this formula and put them higher, and DFT didn't calculate them, so one may still be lower."]}, "run_times": {"this_property": ["r²SCAN single point with independent-particle optics (4 atoms, 968 k-points, 41 empty bands, k·p interpolation between the k-points): 7.5 min on 4 vCPUs (AMD EPYC)."]}}